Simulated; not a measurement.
{"formula": "Cd4Te3S", "space_group": "Pmn2_1", "property": "point defect", "of": {"defect": "N on S's site"}, "method": {"name": "HSE06 supercell at one k-point, with the atoms held where r²SCAN+rVV10 left them after a search in PBEsol, and corrected for its size", "program": "VASP 6.6.1, with our DFT code for the band gap and the permittivities, and pydefect 0.10.1 for the correction"}, "notes": ["Charges from +1 to −1 were calculated, in a supercell of 48 atoms whose images lie 10.7 Å apart. There, at one mean-value k-point, away from Γ, VASP relaxed ten defect structures with PBEsol, and then, with r²SCAN+rVV10, the best at each charge that the defect held. A relaxation stops, often at its first step in the second functional, once it is predicted to gain under 4 meV more in the first or 8 meV in the second, and that gain is counted. One that runs out of steps may have up to 50 meV left. The size correction (after Kumagai and Oba) uses a static permittivity of 9.9 to 10.5 by axis.", "Only the nearest neighbours are listed, so longer bonds may be left out.", "The remaining notes are on the crystal's structure and ground state.", "The gap in r²SCAN+rVV10 is typically 20 to 30% too narrow, by our tests.", "With spin–orbit coupling a gap in r²SCAN+rVV10 is usually too narrow, so it needn't be nearer the real one than the gap without."], "caution": "Some of these results are doubtful; see the notes after them.", "values": {"host_band_gap_eV": 1.64, "stable_charges": [0, -1], "transition_levels": [{"charges": "0/-1", "above_valence_band_eV": null, "below_conduction_band_eV": null}]}, "structure": {"cell": {"a": 8.967, "b": 7.758, "c": 7.35}, "sites": [["Cd", "2a", 0, 0.1373, 0], ["Cd", "2a", 0, 0.8262, 0.4629], ["Cd", "4b", 0.2339, 0.6756, 0.0019], ["Te", "2a", 0, 0.1593, 0.6167], ["Te", "4b", 0.248, 0.3298, 0.1184], ["S", "2a", 0, 0.8284, 0.1166]], "relaxed_in": "r²SCAN+rVV10", "starting_structure": "a calculated one from the Alexandria database"}, "ground_state": {"method": "r²SCAN+rVV10", "program": "our DFT code", "energy_above_hull_meV_per_atom": 14, "magnetic_order": "none"}, "notes_on_the_results": {"notes": ["VASP then ran HSE06 on three of the defect's structures and on the perfect cell, with the atoms held. Those are the states that were stable in r²SCAN or might become so, and the hybrid hasn't tested any other charge. The valence-band top is the perfect cell's highest level, moved by r²SCAN's step from its k-point to the true top, and the gap of 1.6 eV is HSE06's by our DFT code. These values leave out spin–orbit coupling, which narrows the ground state's gap by 0.19 eV.", "A carrier is widely spread in the hybrid. In so small a cell its exchange with itself and the size correction then make its level too deep, so that isn't settled. In our tests such acceptors came out 0.15 to 0.35 eV deeper than measured.", "As the Fermi level rises through the gap, the defect's charge goes from 0 to −1. (0/−1) isn't settled, and came out 0.13 eV above the valence-band top and 1.51 eV below the conduction-band bottom. No positive state was found to be stable in the gap.", "Counting from the valence-band top, the study from r²SCAN+rVV10's energies, in the same gap, has (0/−1) shallow, about 0.075 eV from the valence-band top by a hydrogen-like model.", "At a charge of −1, it has 4 Cd at 2.17 Å, where S had 4 Cd at 2.55 Å. At a charge of 0, with one unpaired electron and 51% of the atoms' spin on one N and seven Te, it has 4 Cd at 2.17 Å, where S had 4 Cd at 2.55 Å.", "At a charge of 0 a carrier has a wide orbital, which in so small a cell gains up to 0.09 eV too much by exchange with itself, so it may be bound that much less.", "At a charge of −1 at least one starting structure didn't settle, or rearranged the whole cell, and is left out.", "The remaining notes are on the crystal's structure and ground state.", "The ground state's band edges weren't searched for again with spin–orbit coupling, so its gap with that may be too wide."], "on_the_method": {"known_error": "Only two deep acceptors' levels were checked, which were 0.06 and 0.13 eV deeper than measured."}}, "run_times": {"this_property": ["Our DFT code, r²SCAN single point, 2 runs (16 atoms): 22 s (3×3×3 k-mesh) and 55 s (96 k-points) on 4 vCPUs (AMD EPYC).", "Our DFT code, r²SCAN single point with band energies (16 atoms, 3×3×3 k-mesh, bands at 57 k-points): 32 s on 16 vCPUs (AMD EPYC).", "Our DFT code, r²SCAN single point with band energies (16 atoms, 3×3×3 k-mesh, bands at 4 k-points): 27 s on 4 vCPUs (AMD EPYC).", "Our DFT code, HSE06 single point (16 atoms, 36 k-points): 2.6 min on 32 vCPUs (AMD EPYC).", "Our DFT code, r²SCAN single point with band energies (16 atoms, 54 k-points, bands at 4 k-points): 31 s on 4 vCPUs (AMD EPYC).", "Our DFT code, r²SCAN DFPT Γ-point phonons, permittivity and Born charges with their ground state (16 atoms, 54 k-points, 250-point k-mesh for the density and further k-points of its own for the field's response): 7.2 min on 16 vCPUs (AMD EPYC).", "pydefect, finite-size charge corrections, 15 runs: 2 to 3 s each on 4 vCPUs, summing to 33 s.", "Its runs, timed or not, include those on the perfect crystal, and the semilocal search for the defect's structures."]}}